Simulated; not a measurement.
{"material": "amorphous In₆₁Ga₃₂Zn₇ oxide", "nominal_atomic_percent": {"Ga": 12.98, "In": 24.75, "O": 59.43, "Zn": 2.84}, "how_its_cells_were_made": "The learned potential PET-MAD-S 1.6 cooled 6 melts of about 101 atoms (starting temperature 3300 to 3600 K) at 76 to 240 K/ps, with its pressure corrected to DFT's, to 45% of their starting temperature, and then to 300 K in a few ps. VASP, in r²SCAN+rVV10 without spin, then relaxed each glass's atoms and volume at 0 K. Springs kept the hot anions from pairing. So fast a quench leaves more disorder than a real glass has, and the composition may really crystallise or unmix.", "cell": "Number 4 of 6. One cell's values scatter about the glass's.", "atoms_in_the_cell": {"Ga": 13, "In": 25, "O": 60, "Zn": 3}, "structure": {"method": "A learned potential's quench, last relaxed in r²SCAN+rVV10 by our DFT code.", "cubic_cell_side_angstrom": 10.954, "positions_angstrom": {"Ga": [[9.46, 7.01, 2.08], [6.33, 10.57, 8.66], [9.87, 6.15, 10.33], [1.51, 2.47, 7.24], [4.62, 6.15, 0.18], [9.75, 0.92, 8.56], [0.21, 0.96, 2.88], [1.66, 7.43, 0.96], [9.51, 5.68, 5.08], [10.02, 4.59, 7.57], [3.17, 2.35, 3.67], [1.85, 5.69, 6.3], [4.05, 0.73, 6.39]], "In": [[9.0, 9.82, 3.31], [9.79, 2.13, 5.14], [3.9, 0.39, 10.67], [4.07, 8.62, 5.2], [4.2, 3.26, 8.85], [8.07, 0.53, 0.27], [5.23, 5.61, 6.77], [0.94, 10.47, 5.89], [6.14, 9.01, 1.51], [7.24, 4.65, 9.32], [7.29, 7.95, 9.6], [5.93, 3.09, 4.2], [0.82, 2.62, 10.46], [6.56, 6.19, 3.17], [0.96, 7.69, 4.24], [0.54, 10.23, 0.03], [7.51, 7.67, 6.42], [0.64, 4.55, 2.85], [7.3, 2.21, 7.24], [2.0, 5.57, 9.13], [10.79, 8.09, 7.95], [5.65, 3.3, 1.02], [8.89, 3.77, 1.61], [3.63, 5.8, 3.44], [3.15, 10.22, 2.74]], "O": [[1.92, 0.87, 10.91], [9.35, 7.71, 9.5], [2.86, 6.62, 10.75], [4.97, 7.75, 3.21], [2.45, 4.01, 3.61], [0.23, 2.14, 8.53], [0.44, 5.73, 4.85], [10.93, 3.86, 0.92], [0.94, 4.22, 7.02], [10.36, 10.75, 1.76], [10.31, 0.15, 4.39], [5.3, 5.05, 4.7], [9.07, 1.18, 6.82], [7.47, 9.22, 7.85], [9.55, 6.4, 6.93], [10.46, 10.27, 7.79], [4.82, 5.31, 1.8], [7.72, 7.57, 2.01], [2.49, 3.76, 9.96], [5.35, 4.68, 10.24], [10.2, 8.18, 3.22], [7.47, 10.57, 2.17], [4.6, 10.39, 1.39], [5.81, 0.56, 7.03], [5.41, 7.64, 6.35], [5.04, 2.03, 10.36], [7.68, 0.93, 8.99], [10.01, 0.73, 10.39], [7.61, 2.51, 0.59], [1.79, 6.47, 2.54], [7.06, 4.15, 2.68], [1.88, 9.18, 1.34], [8.38, 5.34, 0.06], [10.87, 5.15, 9.23], [0.98, 1.61, 5.73], [6.95, 9.85, 10.49], [10.79, 6.97, 0.75], [5.72, 7.56, 10.93], [5.93, 3.73, 7.66], [8.68, 3.56, 8.39], [1.6, 6.97, 7.65], [7.89, 6.49, 4.78], [4.53, 10.1, 9.13], [4.65, 10.56, 4.62], [0.02, 8.62, 5.89], [2.89, 6.75, 5.17], [2.19, 9.35, 4.3], [6.84, 6.38, 8.19], [1.25, 8.92, 9.52], [2.04, 1.06, 2.97], [4.71, 2.38, 2.62], [3.42, 5.01, 7.53], [7.85, 9.56, 5.12], [7.34, 1.85, 5.01], [9.61, 5.36, 2.94], [2.93, 10.13, 6.74], [3.14, 1.79, 7.75], [4.12, 2.22, 5.24], [9.32, 4.0, 5.82], [10.36, 2.64, 3.17]], "Zn": [[8.92, 10.16, 6.59], [2.8, 9.42, 8.54], [6.49, 0.03, 5.0]]}}, "density": {"method": "The volume that VASP's r²SCAN+rVV10 gave after the learned potential's quench.", "known_error": "It was 4% from the measured density (root mean square) in 45 oxide glasses and dense films.", "g_per_cm3": 6.23}, "thermal_conductivity": {"method": "Calculated by the harmonic theory of Allen and Feldman, in r²SCAN+rVV10 without spin, by our plane-wave PAW DFT code. That relaxed the cell's atoms again at its volume, to 0.003 eV/Å, and found its force constants by perturbation theory, at 500 eV and Γ. They were interpolated to 4×4×4 wavevectors, with the long-ranged forces of the Born charges. A mode's diffusivity sums its couplings to the others by the heat flux, and we gave that sum's delta function a Gaussian's standard deviation of 0.96 meV, which is four spacings of the lower half of the modes. The modes have Bose–Einstein statistics, and the structure is frozen at every temperature. Anharmonicity, the long free paths of sound waves, any electrons' heat and a film's interfaces are left out.", "known_error": "It usually reads low, and it failed its check on films. For about 55 bulk oxide glasses at room temperature, it gave a median 0.8 of the measured value, and 0.65 to 1.1 for eight in ten. About a quarter of those were measured as diffusivities, which we multiplied by our own heat capacities. For 19 oxide and nitride films the median was 0.8 too, but that range was 0.5 to 1.6, and it predicted the changes between one laboratory's films no better than assuming none. In–Zn and In–Ga–Zn oxides read 0.45 to 0.75, and no oxide of Hf or Zr could be checked. Other temperatures are nearly unchecked, and the cold values can be much lower still, as Si₃N₄'s was at 100 K.", "at_300_k_w_per_m_k": 0.764, "along_x_y_and_z_at_300_k_w_per_m_k": [0.802, 0.747, 0.743], "by_temperature_w_per_m_k": {"100 K": 0.446, "150 K": 0.577, "200 K": 0.664, "250 K": 0.723, "300 K": 0.764, "400 K": 0.814, "500 K": 0.84, "600 K": 0.856}}, "dielectric_response": {"method": "Perturbation theory in r²SCAN+rVV10 by our DFT code, on a shifted 2×2×2 mesh, with the ions' part from the harmonic modes at Γ. One soft mode can dominate that part in a cell.", "known_error": "These weren't themselves checked against measurements. In 356 oxide cells both constants were a median 2% above those of a method in VASP, whose static constant erred by about 25% against measured oxides. That one was 1.6 to 1.8 times too high for five of nine films with much La or Zr, and only 0.4 to 0.6 of the four highest measured constants, those of Nb₂O₅, SrTa₂O₆, LaLuO₃ and a bismuth borate.", "electronic_dielectric_constant": 4.17, "static_dielectric_constant": 14.2, "mean_born_charges_e": {"Ga": 2.95, "In": 3.24, "O": -2.09, "Zn": 2.07}}, "notes_on_the_results": {"remarks": ["2 of the 6 melts showed Bragg peaks at first, and ended amorphous only when cooled again, faster."]}, "run_times": ["r²SCAN+rVV10 relaxation, perturbation theory with a field and Allen–Feldman sums in our DFT code (101 atoms): 591 s on 16 vCPUs (AMD EPYC)."]}